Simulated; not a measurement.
{"formula": "AlAs3S5Cl4", "space_group": "P2_1/m", "property": "relaxed structure and formation energy", "method": {"name": "r²SCAN+rVV10", "program": "dft", "known_error": "On crystals of molecules or chains in our tests, it missed measured formation enthalpies by 0.07 eV per atom and volumes by 3% on average. Its competing phases and elements may have used any of our builds. Put on one zero, their energies agreed within 0.13 meV per atom in nine of ten, but about one magnetic run in fifty ended in another state."}, "notes": ["A learned potential took the relaxation's first steps, and DFT finished it. No distortion of lower symmetry was looked for, except any that an order of spins or orbitals brings, so the crystal may be unstable against one.", "The hull is built from a list of measured and predicted phases of these elements, in the same method. Most of those were relaxed by a learned potential and then loosely by DFT, which in a few left the potential's cell as it was.", "The cohesive energy is relative to free atoms, and not to free molecules.", "A label such as As1 counts that element's sites, in the structure's order.", "Our list of phases has no other structure of this formula, so none was compared.", "In a crystal of molecules, the gap in r²SCAN+rVV10 was typically 35 to 45% narrower than by G₀W₀ in our tests."], "values": {"formation_energy_eV_per_atom": -0.754, "energy_above_hull_meV_per_atom": 0, "cohesive_energy_eV_per_atom": 3.34, "band_gap_eV": 2.43, "gap_is_direct": false, "least_direct_gap_eV": 2.45, "density_g_per_cm3": 2.7, "volume_Å3_per_atom": 26.23, "magnetic_order": "none", "dimensions_of_bonding": 0, "is_polar": false, "nearest_neighbours_Å": {"S–S": 2.0, "Al–Cl": 2.13, "As–S": 2.24}, "neighbours": {"Al": "4 Cl (1 at 2.13, 1 at 2.14 and 2 at 2.16 Å) [AlCl₄ tetrahedron]", "As1": "3 S (2 at 2.25 and 1 at 2.31 Å) [AsS₃ trigonal pyramid]", "As2": "3 S (1 at 2.24, 1 at 2.26 and 1 at 2.41 Å) [distorted AsS₃ trigonal pyramid]", "S1 and S4": "2 As at 2.24 to 2.26 Å (97 to 110° apart)", "S2": "1 S at 2.00 Å and 2 As at 2.41 Å", "S3": "1 S at 2.00 Å and 1 As at 2.31 Å (S–S–As 101°)", "Cl1, Cl2 and Cl3": "1 Al at 2.13 to 2.16 Å"}, "lowest_mixture_of_other_formulas": [{"formula": "As2S3", "space_group": "P2_1/c", "share_of_atoms": 0.513, "formation_energy_eV_per_atom": -0.172, "structure_is_from": "the Materials Project"}, {"formula": "AlCl3", "space_group": "C2/m", "share_of_atoms": 0.308, "formation_energy_eV_per_atom": -1.856, "structure_is_from": "the Materials Project"}, {"formula": "AsCl3", "space_group": "P2_12_12_1", "share_of_atoms": 0.103, "formation_energy_eV_per_atom": -0.905, "structure_is_from": "the Materials Project"}, {"formula": "S", "share_of_atoms": 0.077}], "energy_above_that_mixture_meV_per_atom": -2}, "measured": ["Measured on As3S5AlCl4 (phase not stated): density 2.64 g/cm³ (single crystal, calculated from X-ray cell)."], "structure": {"cell": {"a": 6.28, "b": 9.796, "c": 11.435, "beta": 104.16}, "sites": [["Al", "2e", 0.0347, 0.25, 0.2229], ["As", "2e", 0.5306, 0.25, 0.5505], ["As", "4f", 0.4425, 0.5772, 0.1617], ["S", "2e", 0.3803, 0.25, 0.906], ["S", "2e", 0.8293, 0.25, 0.8339], ["S", "2e", 0.8862, 0.25, 0.6693], ["S", "4f", 0.4221, 0.0657, 0.6386], ["Cl", "2e", 0.3768, 0.25, 0.226], ["Cl", "2e", 0.9894, 0.25, 0.4019], ["Cl", "4f", 0.1082, 0.5692, 0.8728]], "relaxed_in": "r²SCAN+rVV10", "before_relaxation": {"source": "a calculated one from the Materials Project", "space_group": "P2_1/m", "cell": {"a": 6.628, "b": 10.193, "c": 11.954, "beta": 104.24}, "sites": [["Al", "2e", 0.0191, 0.25, 0.2199], ["As", "2e", 0.527, 0.25, 0.5519], ["As", "4f", 0.4482, 0.5822, 0.1696], ["S", "2e", 0.3825, 0.25, 0.8951], ["S", "2e", 0.8161, 0.25, 0.8253], ["S", "2e", 0.8674, 0.25, 0.6675], ["S", "4f", 0.4269, 0.0709, 0.6376], ["Cl", "2e", 0.3453, 0.25, 0.2219], ["Cl", "2e", 0.983, 0.25, 0.3939], ["Cl", "4f", 0.1205, 0.5755, 0.872]]}}, "notes_on_the_results": {"notes": ["Through its 4 Cl, Al shares no corner. Through its 3 S, As1 shares corners with 2 As (As–S–As 110°). Through its 3 S, As2 shares an edge with 1 As, and a corner with 1 As (As–S–As 110°).", "The strongest bonds, judged by their lengths, form separate As₃S₅ and AlCl₄ groups, and the shortest contact between those is As–Cl at 3.27 Å.", "The formation energy is relative to fcc Al, grey As, orthorhombic S₈ and Cl₂ molecules.", "No moments survive from a start with parallel spins.", "The band gap is indirect, from a point near k = (0.49, 0.35, −0.03) to the zone-boundary point k = (0.5, 0, 0). At their nearest, the two edges' k-points lie 0.22 Å⁻¹ apart. The least direct gap lies at the zone-boundary point k = (0.5, 0, 0). Here k is in the reciprocal axes of the conventional cell."]}, "run_times": {"relaxation_and_ground_state": ["r²SCAN+rVV10 single point (26 atoms, 16 k-points, spin-polarised): 52 s on 4 vCPUs (Intel Xeon 6975P-C).", "r²SCAN+rVV10 relaxation (26 atoms, 16 k-points, 10 steps): 55 s on 4 vCPUs (AMD EPYC 9R45).", "r²SCAN+rVV10 relaxation (26 atoms, 60 k-points, 2 steps): 12 s on 16 vCPUs (AMD EPYC).", "r²SCAN+rVV10 single point with band energies (26 atoms, 16 k-points, bands at 59 k-points): 3 s on one H100 GPU.", "r²SCAN+rVV10 single point with band energies, 2 runs (26 atoms, 16 k-points): 14 s (bands at 37 k-points) and 14 s (bands at 35 k-points) on 16 vCPUs (AMD EPYC).", "Together these used 18 vCPU-minutes and 3 s of an H100."]}}